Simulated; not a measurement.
{"formula": "In8SnBi2", "space_group": "Immm", "property": "relaxed structure and formation energy", "method": {"name": "r²SCAN", "program": "dft", "known_error": "On alloys and other crystals with few anions or none in our tests, it missed measured formation enthalpies by 0.05 eV per atom and volumes by 1.5% on average. Its competing phases and elements may have used any of our builds. Put on one zero, their energies agreed within 0.13 meV per atom in nine of ten, but about one magnetic run in fifty ended in another state."}, "notes": ["The hull is built from a list of measured and predicted phases of these elements, in the same method. Most of those were relaxed by a learned potential and then loosely by DFT, which in a few left the potential's cell as it was.", "Without spin–orbit coupling, which lowers free atoms of Tl, Pb, Bi and Po, the cohesive energy is too high.", "The states at the Fermi level are averaged over about 0.1 eV.", "A label such as In1 counts that element's sites, in the structure's order.", "The formation energy is relative to tetragonal In, grey Sn and rhombohedral Bi.", "Our list of phases has no other structure of this formula, so none was compared.", "r²SCAN puts grey tin, the reference for Sn, about 0.1 eV per atom too far below white tin, the metal (against the real difference in Mehl et al., arXiv:2010.07168). So a metal's formation energy can be about 0.1 eV too high for each Sn atom, as our fit to measured intermetallics also finds, with a wide scatter. That changes its energy above the hull only where elemental Sn is a competing phase."], "caution": "Some of these results are doubtful; see the notes after them.", "structure": {"cell": {"a": 4.437, "b": 8.351, "c": 17.045}, "sites": [["In", "4g", 0, 0.3153, 0], ["In", "4i", 0, 0, 0.1276], ["In", "8l", 0, 0.1996, 0.3631], ["Sn", "2b", 0, 0.5, 0.5], ["Bi", "4j", 0.5, 0, 0.2593]], "relaxed_in": "r²SCAN", "before_relaxation": {"source": "a calculated one from the Alexandria database", "space_group": "Immm", "cell": {"a": 5.183, "b": 7.855, "c": 16.039}, "sites": [["In", "4g", 0, 0.3003, 0], ["In", "4i", 0, 0, 0.152], ["In", "8l", 0, 0.2217, 0.3558], ["Sn", "2b", 0, 0.5, 0.5], ["Bi", "4j", 0.5, 0, 0.2957]]}}, "values": {"formation_energy_eV_per_atom": 0.04, "energy_above_hull_meV_per_atom": 82, "cohesive_energy_eV_per_atom": 2.42, "band_gap_eV": 0.0, "states_at_fermi_level_per_eV_per_atom": 0.39, "unenhanced_sommerfeld_coefficient_mJ_per_K2_per_mol_of_atoms": 0.91, "density_g_per_cm3": 7.65, "volume_Å3_per_atom": 28.7, "magnetic_order": "none", "formation_energy_with_spin_orbit_eV_per_atom": 0.043, "band_gap_with_spin_orbit_eV": 0.0, "states_at_fermi_level_with_spin_orbit_per_eV_per_atom": 0.39, "dimensions_of_bonding": 3, "is_polar": false, "nearest_neighbours_Å": {"In–In": 3.08, "In–Sn": 3.11, "In–Bi": 3.16}, "neighbours": {"In1": "7 In (1 at 3.08, 4 at 3.22 and 2 at 3.41 Å) and 2 Sn at 3.44 Å", "In2": "2 Sn at 3.11 Å, 2 Bi at 3.16 Å and 6 In (4 at 3.35 and 2 at 3.41 Å)", "In3": "5 In (2 at 3.22, 1 at 3.33 and 2 at 3.35 Å), 3 Bi (1 at 3.26 and 2 at 3.29 Å) and 1 Sn at 3.43 Å", "Sn": "12 In (4 at 3.11, 4 at 3.43 and 4 at 3.44 Å) [cuboctahedron]", "Bi": "8 In (2 at 3.16, 2 at 3.26 and 4 at 3.29 Å)"}, "lowest_mixture_of_other_formulas": [{"formula": "In", "space_group": "Cmce", "share_of_atoms": 0.545, "formation_energy_eV_per_atom": -0.019, "lies_below_the_elements_reference": true, "structure_is_by_analogy": true}, {"formula": "InBi", "space_group": "F-43m", "share_of_atoms": 0.364, "formation_energy_eV_per_atom": -0.087, "structure_is_from": "the Materials Project"}, {"formula": "Sn", "share_of_atoms": 0.091}], "energy_above_that_mixture_meV_per_atom": 82}, "notes_on_the_results": {"notes": ["DFT reaches this structure both by itself and after a learned potential has taken the relaxation's first steps. No distortion of lower symmetry was looked for, except any that an order of spins or orbitals brings, so the crystal may be unstable against one.", "The values with spin–orbit coupling rest on a further run, with no atom moved. All the others leave it out. The coupling's change in the states at the Fermi level is only rough, above all near a band's edge, since its tetrahedra aren't corrected for the bands' curvature.", "The crystal's relaxation moved far from the starting structure.", "The InBi in the mixture lies 63 meV per atom below a measured form, which is in space group P4/nmm (COD 9008957).", "No moments survive from a start with parallel spins."]}, "run_times": {"relaxation_and_ground_state": ["The learned potential PET-MAD, first guess at the structure, which DFT may not use (11 atoms): 14 s on 4 vCPUs (AMD EPYC).", "r²SCAN single point, 5 runs (11 atoms): from 15 s (135 k-points, light settings) to 35 s (288 k-points) on 4 vCPUs (Intel Xeon), summing to 1.9 min.", "r²SCAN relaxation, 3 runs (11 atoms): from 5 s (135 k-points, 2 steps) to 18 s (135 k-points, 15 steps) on 16 vCPUs (AMD EPYC), summing to 36 s.", "r²SCAN relaxation, 3 runs (11 atoms, 48 k-points): from 25 s (5 steps) to 78 s (9 steps) on 4 vCPUs (Intel Xeon), summing to 2.1 min.", "r²SCAN single point with band energies (11 atoms, 135 k-points, bands at 136 k-points): 11 s on 16 vCPUs (AMD EPYC).", "r²SCAN single point with density of states (11 atoms, 80 k-points, 640-point k-mesh for the density of states): 13 s on 16 vCPUs (AMD EPYC).", "r²SCAN+SOC single point with density of states (11 atoms, 80 k-points, 640-point k-mesh for the density of states): 33 s on 16 vCPUs (AMD EPYC).", "Together these used 42 vCPU-minutes."]}}